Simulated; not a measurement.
{"formula": "GdYV2O8", "space_group": "I-4m2", "property": "lattice thermal conductivity", "of": {"temperature_K": 600}, "method": {"name": "the phonons' Boltzmann equation with three-phonon, four-phonon and isotope scattering but none by spins, and wave-like tunnelling between branches, on forces from r²SCAN", "program": "The DFT code, phono3py 4.13 and FourPhonon 1.3, with our own scripts for the force constants", "known_error": "In our test of r²SCAN near 300 K on 7 crystals with such strongly damped phonons, it was typically a factor of 1.4 from the measured value, and mostly too low. None of those was a metal or a magnet, or held hydrogen."}, "notes": ["Gd and Y are ordered here on sites with like surroundings, over which a real sample may mix them at random. The conductivity is the ordered model's. Scattering by disorder is left out, so the disordered alloy's may be several times lower, above all where it mixes unlike masses.", "The conductivity is a mean over directions, for the perfect lattice as it is at 0 K, whether or not that survives to this temperature.", "The force constants were fitted to the forces in 118 randomly displaced supercells, with Born charges found by perturbation theory with PBEsol+U, on the crystal as relaxed in that, with a U of 2.4 eV on V.", "The forces are those of the ferromagnetic state that was calculated, at 0 K. Heat that the spins carry is left out, and so is their scattering of phonons. That scattering would lower the lattice's part, above all where the spins are disordered. In our test at 300 K, MnF₂, MnO and MnTe, and NiO and Fe₂O₃ with a U, came out at 0.7 to 1.4 times their measured conductivities, but Cr₂O₃ at 3.4 times.", "The strongest bonds set the cubic forces' share, which says little of a loosely held atom.", "The carriers' medians are weighted by the heat that each mode carries, and that of the free path needn't be the product of the other two. These medians follow whichever modes still carry the heat, so more scattering can raise them.", "Branches are counted from the lowest at each wavevector.", "The phonons' mesh has 686 wavevectors, and a listed mode's share of the heat is that of all its equivalent wavevectors together. The modes nearest Γ also stand for the longer waves that the mesh misses, so their shares, and those of the lowest frequencies, depend on the mesh.", "Tunnelling between branches is in the conductivity, and is left out of the shares of the heat and of the medians.", "An element's sites are numbered in the order in which the structure lists them.", "The heat capacity and the diffusivity too are the vibrations' alone.", "Wavevectors q are in the reciprocal axes of the conventional cell.", "The remaining notes are on the crystal's structure and ground state.", "In a wide-gap oxide of Ti, V, Nb, Ta, Mo or W, the gap in r²SCAN is typically 0 to 15% below the measured edge of absorption, by our tests.", "r²SCAN can choose the wrong magnetic order, or give one to a crystal that really has none."], "caution": "Some of these results are doubtful; see the notes after them.", "values": {"conductivity_W_per_m_K": 4.0, "conductivity_by_axis_W_per_m_K": {"a": 3.7, "b": 3.7, "c": 4.5}, "isotopically_pure_conductivity_W_per_m_K": 4.0, "conductivity_in_100_nm_grains_W_per_m_K": 3.3, "conductivity_by_axis_within_one_100_nm_grain_W_per_m_K": {"a": 3.0, "b": 3.0, "c": 3.8}, "frequency_below_which_heat_is_carried_in_100_nm_grains_cm-1": {"50%": 75, "90%": 315}, "percent_of_heat_by_the_lowest_three_branches_in_100_nm_grains": 73, "lattice_thermal_diffusivity_mm2_per_s": 1.4, "isochoric_heat_capacity_MJ_per_m3_K": 2.78, "heat_carriers": {"median_free_path_nm": 15, "median_speed_km_per_s": 3.2, "median_lifetime_ps": 4.1, "percent_of_heat_capacity_that_carries_half_the_heat": 1.1}, "frequency_below_which_heat_is_carried_cm-1": {"50%": 68, "90%": 265}, "percent_of_heat_by_frequency_cm-1": {"0 to 50": 29, "50 to 100": 45, "100 to 150": 9, "150 to 200": 6, "200 to 250": 1, "250 to 300": 1, "300 to 350": 3, "350 to 400": 1, "400 to 450": 0, "over 450": 5}, "percent_of_heat_by_branch": {"1": 34, "2": 26, "3": 19, "4": 2, "5": 1, "6": 1, "7 to 36": 18}, "modes_that_carry_the_most_heat": [{"branch": 3, "at": "q = (1/7, 0, 0)", "equivalent_wavevectors": 4, "frequency_cm-1": 46, "speed_km_per_s": 6.8, "lifetime_ps": 12, "percent_of_heat": 4.0}, {"branch": 3, "at": "q = (1/7, 0, 1/7)", "equivalent_wavevectors": 8, "frequency_cm-1": 69, "speed_km_per_s": 6.8, "lifetime_ps": 5.4, "percent_of_heat": 3.5}, {"branch": 1, "at": "q = (1/7, 0, 1/7)", "equivalent_wavevectors": 8, "frequency_cm-1": 26, "speed_km_per_s": 2.8, "lifetime_ps": 24, "percent_of_heat": 2.8}, {"branch": 2, "at": "q = (2/7, 1/7, 0)", "equivalent_wavevectors": 8, "frequency_cm-1": 49, "speed_km_per_s": 5.4, "lifetime_ps": 8.1, "percent_of_heat": 2.5}, {"branch": 2, "at": "q = (1/7, 0, 1/7)", "equivalent_wavevectors": 8, "frequency_cm-1": 44, "speed_km_per_s": 4.4, "lifetime_ps": 9.2, "percent_of_heat": 2.5}, {"branch": 3, "at": "q = (1/7, 1/7, 1/7)", "equivalent_wavevectors": 8, "frequency_cm-1": 75, "speed_km_per_s": 6.3, "lifetime_ps": 4.9, "percent_of_heat": 2.4}, {"branch": 1, "at": "q = (1/7, 0, 0)", "equivalent_wavevectors": 4, "frequency_cm-1": 12, "speed_km_per_s": 1.7, "lifetime_ps": 100, "percent_of_heat": 2.4}, {"branch": 2, "at": "q = (1/7, 0, 0)", "equivalent_wavevectors": 4, "frequency_cm-1": 21, "speed_km_per_s": 3.1, "lifetime_ps": 33, "percent_of_heat": 2.4}], "heat_capacity_weighted_anharmonic_linewidth_percent_of_frequency": 4.5, "cubic_forces_at_classical_thermal_displacements_percent_of_harmonic": 20, "four_phonon_percent_of_heat_carrying_phonons_scattering": 12, "tunnelling_percent_of_conductivity": 13}, "structure": {"cell": {"a": 7.173, "c": 6.311}, "sites": [["Gd", "2a", 0, 0, 0], ["Y", "2c", 0, 0.5, 0.25], ["V", "2b", 0, 0, 0.5], ["V", "2d", 0, 0.5, 0.75], ["O", "8i", 0.1843, 0, 0.6713], ["O", "8i", 0.318, 0, 0.0759]], "relaxed_in": "r²SCAN", "starting_structure": "a calculated one from the Materials Project"}, "ground_state": {"method": "r²SCAN", "program": "dft", "energy_above_hull_meV_per_atom": 1, "magnetic_order": "ferromagnetic", "kind_of_order_is_decided_in_this_method": false}, "notes_on_the_results": {"notes": ["The conductivity would be 18% higher without four-phonon scattering, and 1% higher in the relaxation-time approximation.", "Our own correction for the longest sound waves, which phono3py's mesh samples poorly, gives 10% of the conductivity.", "The grains' walls are taken to scatter every phonon. The conductivity in grains includes 0.53 W/(m K) of tunnelling, which was calculated again with the walls' scattering added to the modes' widths. The values by axis within one grain include tunnelling.", "Tunnelling isn't calculated again for the mean values without four-phonon scattering and with one isotope of each element, but is held at 0.53 W/(m K).", "By the fitted force constants, the lowest optical mode at Γ is 88 cm⁻¹, moving the atoms mostly perpendicular to c, with 100% of its kinetic energy on O (56% on O2 and 44% on O1); and the lowest mode of the waves that double the cell, at the zone-boundary point q = (0, 0, 1), is 53 cm⁻¹, moving the atoms mostly perpendicular to c, with 40% of its kinetic energy on Gd, 22% on O (12% on O2), 20% on V (11% on V2) and 18% on Y. A mode can be low because its atoms are heavy, so these shares needn't show which atom is held most loosely.", "At 600 K its phonons are strongly damped. Heat then also shifts their frequencies, which is left out, and can change the value by a third or more.", "A separate calculation of its harmonic spectrum, by frozen waves, found no imaginary mode at its own wavevectors.", "The remaining notes are on the crystal's structure and ground state.", "The magnetic order is undecided, since the lowest states are too close to rank with confidence."]}, "run_times": {"this_property": ["Drawing of randomly displaced supercells: 2 s on 4 vCPUs (Intel Xeon).", "r²SCAN single point, 84 runs (spin-polarised): from 8 s (36 atoms, 2×2×2 k-mesh) to 51 s (60 atoms, 9 k-points) on 16 vCPUs, summing to 30 min.", "r²SCAN single point, 38 runs (spin-polarised): from 28 s (36 atoms, 4 k-points) to 74 s (48 atoms, 4 k-points) on 4 vCPUs (Intel Xeon), summing to 30 min.", "PBEsol+U single point, 2 runs (12 atoms, spin-polarised): 11 s (4×4×4 k-mesh) and 48 s (256 k-points) on 4 vCPUs (Intel Xeon).", "PBEsol+U relaxation (12 atoms, 4×4×4 k-mesh, spin-polarised, 6 steps): 63 s on 4 vCPUs (Intel Xeon).", "PBEsol+U single point with band energies, 2 runs (12 atoms, 256 k-points, spin-polarised): 25 s (bands at 9 k-points) and 82 s (bands at 60 k-points) on 4 vCPUs (Intel Xeon).", "PBEsol+U DFPT permittivity and Born charges with their ground state (12 atoms, 5×5×5 k-mesh, further k-points of its own for the field's response, spin-polarised): 20 s on 16 vCPUs (Intel Xeon).", "phono3py and FourPhonon, phonon Boltzmann transport with three-phonon scattering and randomly sampled four-phonon processes, after a fit of force constants to given forces (12 atoms, 686 three-phonon q-points): 3.3 min on 16 vCPUs (AMD EPYC).", "Together these used 11 vCPU-hours."]}}